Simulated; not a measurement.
{"material": "amorphous Al₆₅Ta₃₅ oxide", "nominal_atomic_percent": {"Al": 22.81, "O": 64.91, "Ta": 12.28}, "how_its_cells_were_made": "The learned potential PET-MAD-S 1.6 cooled 6 melts of about 98 atoms (starting temperature 3900 to 4300 K) at 87 to 94 K/ps, with its pressure corrected to DFT's, to 45% of their starting temperature, and then to 300 K in a few ps. VASP, in r²SCAN+rVV10 without spin, then relaxed each glass's atoms and volume at 0 K. Springs kept the hot anions from pairing. So fast a quench leaves more disorder than a real glass has, and the composition may really crystallise or unmix.", "cell": "Number 2 of 6. One cell's values scatter about the glass's.", "atoms_in_the_cell": {"Al": 22, "O": 63, "Ta": 12}, "structure": {"method": "A learned potential's quench, last relaxed in r²SCAN+rVV10 by our DFT code.", "cubic_cell_side_angstrom": 10.563, "positions_angstrom": {"Al": [[9.51, 7.09, 8.69], [5.41, 7.44, 6.58], [1.04, 0.56, 7.26], [7.87, 9.11, 7.6], [0.05, 2.05, 0.71], [1.63, 9.02, 9.74], [10.48, 7.47, 0.86], [6.01, 4.32, 5.37], [8.52, 6.64, 3.07], [8.57, 4.96, 0.5], [9.25, 9.68, 10.26], [7.73, 4.3, 7.91], [6.84, 9.39, 2.57], [9.47, 3.62, 2.79], [3.83, 7.14, 8.9], [7.9, 6.61, 6.01], [2.64, 8.25, 6.56], [6.03, 3.67, 9.87], [4.08, 4.83, 7.5], [3.25, 2.52, 6.28], [0.03, 8.87, 5.77], [2.62, 10.19, 1.95]], "O": [[6.38, 1.99, 10.35], [6.41, 10.17, 7.39], [2.23, 6.52, 3.28], [7.3, 0.95, 5.45], [8.34, 6.01, 7.63], [10.47, 8.51, 9.65], [2.46, 3.94, 7.34], [5.35, 4.17, 0.81], [0.85, 4.27, 9.47], [0.41, 6.35, 7.93], [5.51, 7.55, 8.45], [2.54, 1.5, 7.6], [9.48, 8.53, 7.1], [5.7, 10.0, 3.78], [9.93, 9.63, 4.34], [1.83, 2.19, 5.22], [10.05, 1.1, 6.64], [6.41, 9.2, 0.8], [7.96, 8.11, 9.19], [0.79, 4.88, 5.61], [4.39, 1.21, 5.72], [7.07, 8.18, 6.27], [9.3, 8.81, 1.27], [4.34, 8.85, 6.05], [6.03, 3.96, 3.67], [9.15, 6.39, 4.76], [4.48, 3.81, 6.05], [8.28, 10.46, 9.0], [3.63, 8.85, 2.42], [2.61, 8.3, 8.43], [3.26, 3.71, 3.37], [1.03, 9.61, 2.19], [3.43, 5.44, 9.14], [3.86, 2.85, 9.62], [7.36, 7.85, 3.13], [3.78, 6.58, 6.94], [1.25, 0.07, 8.96], [9.55, 3.59, 7.44], [1.21, 7.51, 5.46], [1.72, 7.61, 0.54], [6.18, 6.04, 5.71], [2.78, 10.15, 0.18], [10.27, 6.84, 2.56], [0.14, 1.69, 2.56], [9.91, 0.53, 0.46], [9.64, 6.24, 10.41], [1.76, 2.25, 0.22], [7.51, 3.89, 6.11], [9.1, 2.78, 4.31], [7.11, 6.29, 0.54], [2.85, 5.06, 1.21], [4.36, 7.37, 0.08], [5.72, 4.45, 8.28], [4.8, 6.36, 2.61], [1.5, 9.7, 6.36], [7.76, 4.18, 9.7], [0.58, 4.22, 3.18], [4.68, 0.45, 9.02], [2.81, 1.17, 2.7], [9.58, 3.42, 0.99], [7.34, 2.22, 7.83], [8.4, 5.01, 2.37], [8.03, 0.12, 2.54]], "Ta": [[0.6, 4.59, 7.49], [2.53, 4.13, 10.21], [4.75, 4.52, 2.48], [9.86, 10.32, 2.59], [1.8, 2.55, 3.45], [3.0, 1.08, 9.46], [3.24, 7.2, 1.77], [6.35, 7.69, 10.29], [8.6, 2.18, 5.99], [0.65, 6.09, 4.17], [5.58, 10.43, 5.55], [6.66, 0.9, 8.91]]}}, "density": {"method": "The volume that VASP's r²SCAN+rVV10 gave after the learned potential's quench.", "known_error": "It was 4% from the measured density (root mean square) in 45 oxide glasses and dense films.", "g_per_cm3": 5.32}, "thermal_conductivity": {"method": "Calculated by the harmonic theory of Allen and Feldman, in r²SCAN+rVV10 without spin, by our plane-wave PAW DFT code. That relaxed the cell's atoms again at its volume, to 0.003 eV/Å, and found its force constants by perturbation theory, at 500 eV and Γ. They were interpolated to 4×4×4 wavevectors, with the long-ranged forces of the Born charges. A mode's diffusivity sums its couplings to the others by the heat flux, and we gave that sum's delta function a Gaussian's standard deviation of 1.4 meV, which is four spacings of the lower half of the modes. The modes have Bose–Einstein statistics, and the structure is frozen at every temperature. Anharmonicity, the long free paths of sound waves, any electrons' heat and a film's interfaces are left out.", "known_error": "It usually reads low, and it failed its check on films. For about 55 bulk oxide glasses at room temperature, it gave a median 0.8 of the measured value, and 0.65 to 1.1 for eight in ten. About a quarter of those were measured as diffusivities, which we multiplied by our own heat capacities. For 19 oxide and nitride films the median was 0.8 too, but that range was 0.5 to 1.6, and it predicted the changes between one laboratory's films no better than assuming none. In–Zn and In–Ga–Zn oxides read 0.45 to 0.75, and no oxide of Hf or Zr could be checked. Other temperatures are nearly unchecked, and the cold values can be much lower still, as Si₃N₄'s was at 100 K.", "at_300_k_w_per_m_k": 0.877, "along_x_y_and_z_at_300_k_w_per_m_k": [0.885, 0.868, 0.877], "by_temperature_w_per_m_k": {"100 K": 0.382, "150 K": 0.564, "200 K": 0.7, "250 K": 0.802, "300 K": 0.877, "400 K": 0.975, "500 K": 1.03, "600 K": 1.07}}, "dielectric_response": {"method": "Perturbation theory in r²SCAN+rVV10 by our DFT code, on a shifted 2×2×2 mesh, with the ions' part from the harmonic modes at Γ. One soft mode can dominate that part in a cell.", "known_error": "These weren't themselves checked against measurements. In 356 oxide cells both constants were a median 2% above those of a method in VASP, whose static constant erred by about 25% against measured oxides. That one was 1.6 to 1.8 times too high for five of nine films with much La or Zr, and only 0.4 to 0.6 of the four highest measured constants, those of Nb₂O₅, SrTa₂O₆, LaLuO₃ and a bismuth borate.", "electronic_dielectric_constant": 3.37, "static_dielectric_constant": 11.1, "mean_born_charges_e": {"Al": 3.01, "O": -2.05, "Ta": 5.24}}, "run_times": ["r²SCAN+rVV10 relaxation, perturbation theory with a field and Allen–Feldman sums in our DFT code (97 atoms): 400 s on 16 vCPUs (AMD EPYC)."]}